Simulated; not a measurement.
{"step": "CH3N(CH)CH* → CH3NCH* + CH*", "face": "Mo(110)", "about": "Part of a network of reactions for the thermal atomic layer deposition of Mo on itself. The slab was cut from the crystal at rev-vdW-DF2's lattice (a = 3.149 Å), and is 6.7 Å thick, with its lowest 50% of atoms held. In rev-vdW-DF2's tests of this slab with Cl, CO and an adatom, a finer k-mesh than the energies' moved an energy of adsorption by up to 0.03 eV (1.5%), a wider cell (where the site was the same) by 0.02 eV (0.8%), and more held layers by 0.02 eV (0.9%), where the percentages are of those energies' mean size. ", "method": "Plane-wave PAW DFT in our DFT code. rev-vdW-DF2 made the structures and vibrations, from starts that learned potentials proposed, and r²SCAN+rVV10, optB88-vdW and RPBE are single points on those structures. optB88-vdW is close kin to rev-vdW-DF2, so their agreement shows little, and RPBE has no dispersion, so it binds large fragments too weakly. A star marks what is adsorbed. Each fragment is alone in its cell on a clean face, where a film that grows is crowded and rough. Energies are electronic, with no zero-point energy unless they say so. The slab is Mo64, with its lowest 32 atoms held, in a cell of 1.12 nm² by 25 Å, with a dipole correction. Its k-mesh is 2×2 shifted for structures and 3×3 for energies, which are extrapolated from a Gaussian smearing of 0.2 eV. Each energy had a search for lower electronic states. rev-vdW-DF2's also tested for a magnet, and the other methods have spin only where it found one. Wavenumbers are with the slab held still, so by the reduced mass the stretch of a bond to one of its atoms is too low, by up to about half where that atom is much the lighter. Reactants and products are each at their lowest found, and apart, from runs that aren't among those timed here. Atoms count as bonded within 1.22 times the sum of their covalent radii plus 0.1 Å, and hollows of different stacking aren't told apart.", "search": "The learned potential PET-MAD began 18 scans and 40 guesses with the bonds half made, and refined the lowest, which it also tried at 24 other places. Another learned potential climbed from 32 copies of the lowest tops. DFT tried 4 of the lowest paths, and a lower one may exist. Moves between sites and conformers are taken to be faster than the step. One calculator jumped between all these structures, which is the likely cause of any warning on its trajectory's energy.", "known_errors": ["Against 15 barriers of small molecules on Ru, Rh, Ir and NiAl, derived from measurements (three are those of functionals that match molecular beams, one of them RPBE), the mean absolute error was 0.41 eV (46% of the mean size) in rev-vdW-DF2, 0.50 (55%) in r²SCAN+rVV10, 0.35 (39%) in optB88-vdW and 0.16 (18%) in RPBE. On average rev-vdW-DF2 put the 7 from the gas 0.56 eV (77%) too low, the 5 splittings on the surface 0.29 eV (31%) too low and the 3 recombinations 0.28 eV (22%) too high. In rev-vdW-DF2, 29 differences between them of over 0.2 eV (0.87 on average) were 58% off, and 86% had the right sign. So rev-vdW-DF2 missed our pass mark (0.2 eV and 25%, with differences under 50% off and 85% right in sign). RPBE met it. Trends between faces are barely tested. No measured case had a halogen, a precursor or a large ligand, or was on Mo or a silicide.", "A random 162 steps were searched again on PET-MAD alone, about three times as hard and from another seed. In rev-vdW-DF2 its top was over 0.1 eV lower (about 14% of a typical barrier) in 24, and that much higher in 11. Only 10 of the lower ones were converged saddles that lead to the products, and those were at most 0.5 eV lower.", "As a test of the program alone, VASP made r²SCAN+rVV10 single points on the same structures for 1099 steps of smaller fragments without spin. Its barriers differed from our DFT code's by a mean 0.004 eV (0.6% of their mean size), and by at most 0.03."], "outcome": "The top is a saddle that was converged on DFT's forces, with a negative curvature along its mode. DFT relaxations from its two sides gave the structures before and after it. Those could stop at 0.05 eV/Å, so either may be a shelf and no true minimum.", "top_above_the_reactants_eV": {"rev-vdW-DF2": 0.66, "r²SCAN+rVV10": 0.66, "optB88-vdW": 0.65, "RPBE": 0.74, "range": "0.09 eV, 13% of their mean size (0.01 eV without RPBE)"}, "reaction_energy_eV": {"rev-vdW-DF2": -1.59, "r²SCAN+rVV10": -1.81, "optB88-vdW": -1.6, "RPBE": -1.58, "range": "0.23 eV, 14% of their mean size (0.22 eV without RPBE)", "signs": "agree"}, "rates": {"about": "By transition-state theory, at kT/h over the highest in free energy of the top and the two sides, with no tunnelling, diffusion or count of equivalent paths. Where two fragments meet, a constant is per site, and is to be multiplied by both coverages. The adsorbate's atoms vibrate harmonically on a rigid slab, with imaginary modes and those under 50 cm⁻¹ raised to that, which understates the entropy of what is loosely bound.", "°C": [200, 300, 400], "forward": {"rev-vdW-DF2_zero_point_change_to_the_top_eV": -0.09, "rev-vdW-DF2_prefactor_over_the_top_at_300_°C_per_s": "1.9e+13", "log10_rate_constant_per_s": {"rev-vdW-DF2": [7.1, 8.3, 9.1], "r²SCAN+rVV10": [7.1, 8.3, 9.1], "optB88-vdW": [7.1, 8.3, 9.1], "RPBE": [6.2, 7.5, 8.5], "range": [0.9, 0.8, 0.6], "range_without_RPBE": [0.0, 0.0, 0.0]}}, "backward": {"rev-vdW-DF2_zero_point_change_to_the_top_eV": -0.01, "rev-vdW-DF2_prefactor_over_the_top_at_300_°C_per_s": "6.6e+12", "log10_rate_constant_per_s": {"rev-vdW-DF2": [-11.0, -6.8, -3.9], "r²SCAN+rVV10": [-13.3, -8.7, -5.5], "optB88-vdW": [-11.1, -6.9, -4.0], "RPBE": [-11.8, -7.5, -4.5], "range": [2.3, 1.9, 1.6], "range_without_RPBE": [2.3, 1.9, 1.6]}}}, "in_rev-vdW-DF2": {"apart": {"CH3N(CH)CH*": "C to 3 Mo; N to 1 Mo; C to 2 Mo", "CH*": "C to 4 Mo", "CH3NCH*": "C to 3 Mo; N to 3 Mo"}, "along_the_path": {"before": {"eV_against_the_top_on_the_structures_mesh": -0.34, "parting_N3–C4_Å": 1.44, "bonded": "C to 3 Mo (×2); N to 1 Mo"}, "top": {"eV_against_the_top_on_the_structures_mesh": 0.0, "parting_N3–C4_Å": 1.8, "bonded": "C to 3 Mo (×2); N to 2 Mo"}, "after": {"eV_against_the_top_on_the_structures_mesh": -1.89, "parting_N3–C4_Å": 2.85, "bonded": "C to 3 Mo; N to 2 Mo; C to 4 Mo"}}, "at_the_top": {"bonds_to_the_slab_Å": {"C1–Mo(s)": [2.25, 2.26, 2.27], "N3–Mo(s)": [2.25, 2.37], "C4–Mo(s)": [2.12, 2.26, 2.28]}, "own_bonds_Å": {"C1–H2": 1.1, "C1–N3": 1.44, "N3–C4": 1.8, "C4–H5": 1.1, "N3–C6": 1.48, "C6–H7": 1.1, "C6–H8": 1.1, "C6–H9": 1.1}, "bader_charge_e": -1.47, "bader_charges_e": {"C1": -0.34, "H2": 0.04, "N3": -0.97, "C4": -0.66, "H5": 0.06, "C6": 0.29, "H7": 0.02, "H8": 0.04, "H9": 0.04}, "work_function_eV": {"clean": 4.84, "with_it": 4.12}, "d_band_centre_of_the_bonded_atoms_when_clean_eV": -0.21, "largest_move_of_a_slab_atom_Å": 0.17, "wavenumbers_cm-1": "573i 95 151 205 228 248 315 334 383 519 550 644 688 841 947 1038 1084 1113 1195 1381 1422 1425 2925 2927 2999 3003 3038", "structure_Å": "C1 0.00 0.00 1.55; H2 -0.48 0.28 2.51; N3 1.27 -0.66 1.77; C4 1.07 -2.42 1.45; H5 1.05 -2.76 2.49; C6 1.88 -0.46 3.10; H7 1.20 -0.83 3.89; H8 2.83 -1.01 3.13; H9 2.07 0.61 3.25; Mo(s) 1.40 0.99 0.08; Mo(s) -0.54 -1.62 0.05; Mo(s) -1.32 1.01 0.04; Mo(s) 2.43 -1.56 0.07; Mo(s) 0.52 -4.11 0.06"}}, "run_times": ["a search for a fragment's poses with the learned potential PET-MAD (73 atoms): 354 s on 16 vCPUs (Intel Xeon).", "a search for a step's saddles with the learned potential PET-MAD (73 atoms): 653 s on 16 vCPUs (AMD EPYC).", "rev-vdW-DF2 search for a saddle and its ends in our DFT code, with the learned potential PET-MAD choosing the steps, 2 runs (73 atoms): 419 to 860 s each on 16 vCPUs (AMD EPYC, Intel Xeon).", "rev-vdW-DF2 relaxation of a slab in our DFT code (64 atoms): 29 s on 16 vCPUs (AMD EPYC).", "rev-vdW-DF2 single point on a slab in our DFT code, with a search for lower electronic states, 3 runs (64 to 73 atoms): 20 to 965 s each on 16 vCPUs (AMD EPYC, Intel Xeon).", "r²SCAN+rVV10 single point on a slab in our DFT code, with a search for lower electronic states, 2 runs (64 to 73 atoms): 166 to 227 s each on 16 vCPUs (AMD EPYC, Intel Xeon).", "optB88-vdW single point on a slab in our DFT code, with a search for lower electronic states, 2 runs (64 to 73 atoms): 41 to 53 s each on 16 vCPUs (AMD EPYC).", "RPBE single point on a slab in our DFT code, with a search for lower electronic states, 2 runs (64 to 73 atoms): 45 to 106 s each on 16 vCPUs (AMD EPYC, Intel Xeon).", "searches for saddles and their ends with a learned potential, and not DFT (73 atoms): 19 s on one shared H100.", "rev-vdW-DF2 force constants of an adsorbate by finite differences in our DFT code, 2 runs (73 atoms): 436 to 521 s each on 16 vCPUs (AMD EPYC)."]}